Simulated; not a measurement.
{"fragment": "SiH3SiH2", "formula": "Si2H5", "covered_by": "PF3*, 3 in the cell, or 2.9 a nm²", "face": "δ-Ni₂Si(100)", "about": "Part of a network of reactions for the thermal atomic layer deposition of Ni2Si on itself. The slab was cut from the crystal at rev-vdW-DF2's lattice (a = 5.016, b = 3.715, c = 7.040 Å), and is 6.9 Å thick, with its lowest 44% of atoms held and Ni outermost. In rev-vdW-DF2 it had the lowest surface energy, by only 1 to 3%, of 57 endings of 9 low-index faces that aren't polar, each in its smallest cell, at chemical potentials midway between those of the film's equilibria with its two neighbouring solids. In rev-vdW-DF2's tests of this slab with Cl, CO and an adatom, a finer k-mesh than the energies' moved an energy of adsorption by up to 0.007 eV (0.5%), a wider cell (where the site was the same) by 0.009 eV (0.7%), and more held layers by 0.07 eV (5.0%), where the percentages are of those energies' mean size. The film is taken to be this form of the crystal, though it may grow in another, or be amorphous.", "method": "Plane-wave PAW DFT in our DFT code. rev-vdW-DF2 made the structures and vibrations, from starts that learned potentials proposed, and r²SCAN+rVV10, optB88-vdW and RPBE are single points on those structures. optB88-vdW is close kin to rev-vdW-DF2, so their agreement shows little. RPBE has no dispersion, so it binds large fragments too weakly, to the slab and to each other. A star marks what is adsorbed. Energies are electronic, with no zero-point energy unless they say so. PET-MAD ran with D3 dispersion. The slab is Ni48Si24, with its lowest 32 atoms held, in a cell of 1.05 nm² by 22.5 Å, with a dipole correction. Its k-mesh is 2×2 shifted for structures and 3×3 for energies, which are extrapolated from a Gaussian smearing of 0.2 eV. Each energy had a search for lower electronic states. rev-vdW-DF2's also tested for a magnet, and the other methods have spin only where it found one. In a bond or a structure the slab's atoms are marked (s) and the layer's (l), and z is from the slab's highest atom under the layer alone. Atoms count as bonded within 1.22 times the sum of their covalent radii plus 0.1 Å, and hollows of different stacking aren't told apart. Wavenumbers are with the slab held still, so by the reduced mass the stretch of a bond to one of its atoms is too low, by up to about half where that atom is much the lighter. The layer is held still too, so the stretch of a heavy atom's bond to one of its light atoms can be several times too low. The layer's copies are spectators, and whatever the equation names is added to them. Every structure has that same count, which stay whole on the slab but are arranged anew, and its energy is taken against the layer alone, as its own search arranged it, which needn't be the lowest way. What is added can squeeze the spectators into the rest of a small cell, which can cost more than on a wide face at this coverage. Only a metal atom that is added, bare or in a complex, may bond to spectators, and not if one of its ligands is their like. Any other bond to one counts as another species, and so as another step. Whether such a layer would form, or last at a process's temperature, isn't tested here.", "the_layer_alone_in_rev-vdW-DF2": {"copies_by_their_bonds": {"P to 1 Ni": 3}}, "known_errors": ["Against 9 binding energies of H, O and small molecules on Ru, Rh and Ir, derived from measurements, the mean absolute error was 0.33 eV (29% of the mean size) in rev-vdW-DF2, 0.49 (43%) in r²SCAN+rVV10, 0.33 (29%) in optB88-vdW and 0.29 (25%) in RPBE. In rev-vdW-DF2, all of them were too strong. RPBE's error is mostly that of NH₃ and two alkanes, which it binds too weakly or not at all. In rev-vdW-DF2, 7 differences between them of over 0.2 eV (0.61 on average) were 25% off, and 100% had the right sign. So rev-vdW-DF2 missed our pass mark (0.2 eV and 25%, with differences under 50% off and 85% right in sign). Trends between faces are barely tested. No measured case had a halogen, a precursor or a large ligand, or was on Mo or a compound.", "That check is of clean faces. Among spectators only two values were checked, water's binding among O on Ru and CO's barrier to burning among O on Rh (with 0.44 of a layer, against the measured 0.5), and the mean absolute error was 0.18 eV (20% of the mean size) in rev-vdW-DF2, 0.33 (37%) in r²SCAN+rVV10, 0.18 (21%) in optB88-vdW and 0.27 (30%) in RPBE. These are too few for a pass.", "A lower arrangement may exist. A fragment that is no step's reactant has seldom had such a start.", "Of 161 random states and tops on covered faces, a search twice as long from another seed found one lower by over 0.1 eV for 29 (18%), by 1.12 eV at most, and only a higher one for 25. It found one for 1 of the 2 that had none.", "In 14 random cases with no spin in the narrower cells, VASP's r²SCAN+rVV10 gave the saddles' heights over their two ends within 0.008 eV of this program's on average (1.0% of their mean size), and 0.04 eV at worst."], "search": "The learned potential PET-MAD relaxed 64 starts, and then 32 changes to the lowest. One more had DFT's state on the clean face, held while the spectators settled. Some were set aside, as it broke up (9 starts); a spectator broke up (3 starts). Another learned potential relaxed the lowest again. DFT relaxed 5 of the proposed structures.", "reaction": "2 SiH4(g) → SiH3SiH2* + 1.5 H2(g)", "its_energy_eV": {"covered": {"rev-vdW-DF2": -2.47, "r²SCAN+rVV10": -2.75, "optB88-vdW": -2.28, "RPBE": -1.28, "range": "1.47 eV, 67% of their mean size (0.47 eV without RPBE)", "signs": "agree"}, "clean": {"rev-vdW-DF2": -2.75, "r²SCAN+rVV10": -3.12, "optB88-vdW": -2.46, "RPBE": -1.85}}, "rise_from_the_clean_face_eV": {"rev-vdW-DF2": 0.29, "r²SCAN+rVV10": 0.37, "optB88-vdW": 0.18, "RPBE": 0.57, "range": "0.39 eV, 111% of their mean size (0.19 eV without RPBE)", "signs": "agree"}, "in_rev-vdW-DF2": {"bonded": "Si to 2 Ni and 1 Si; H to 1 Ni (×3); Si to 2 Ni", "bonded_on_the_clean_face": "Si to 3 Ni and 1 Si; H to 1 Ni (×2); Si to 2 Ni", "bonds_to_the_slab_Å": {"Si1–Ni(s)": [2.31, 2.32], "Si1–Si(s)": [2.87], "H2–Ni(s)": [1.61], "Si4–Ni(s)": [2.3, 2.35], "H5–Ni(s)": [1.56], "H6–Ni(s)": [1.56]}, "own_bonds_Å": {"Si1–H2": 1.68, "Si1–H3": 1.5, "Si1–Si4": 2.37, "Si4–H5": 1.76, "Si4–H6": 1.74, "Si4–H7": 1.5}, "bader_charge_e": 0.19, "bader_charges_e": {"Si1": 1.26, "H2": -0.49, "H3": -0.6, "Si4": 1.43, "H5": -0.38, "H6": -0.41, "H7": -0.61}, "work_function_eV": {"the_layer_alone": 5.45, "with_it": 5.26}, "wavenumbers_cm-1": "147 171 203 267 293 397 407 430 450 570 595 640 669 903 1011 1171 1506 1635 1651 2108 2126", "to_the_nearest_spectators_Å": ["H6–F(l) 2.95", "Si4–F(l) 3.53", "Si1–F(l) 3.54"], "structure_Å": "Si1 0.00 0.00 1.46; H2 -1.41 -0.90 1.56; H3 -0.18 0.90 2.64; Si4 1.63 -1.71 1.58; H5 3.07 -0.86 1.01; H6 0.76 -3.21 1.49; H7 2.28 -2.02 2.90; Si(s) 0.62 -1.10 -1.12; Ni(s) 0.14 1.07 -0.60; Ni(s) -1.59 -0.74 -0.04; Ni(s) 2.84 -1.44 -0.42; Ni(s) 1.07 -3.23 -0.04; F(l) -1.84 -4.43 2.11; F(l) 2.53 -4.91 2.76; F(l) -3.06 1.01 2.92"}, "run_times": ["a search for a fragment's layers with the learned potential PET-MAD (120 atoms): 4,139 s on 16 vCPUs (AMD EPYC).", "anneals by molecular dynamics, and relaxations with a learned potential, and not DFT (84 atoms): 119 s on one shared H100.", "relaxations with a learned potential, and not DFT, 2 runs (84 to 91 atoms): 1 s each on one shared H100.", "rev-vdW-DF2 relaxation of a slab in our DFT code, 10 runs (84 to 91 atoms): 55 to 197 s each on 16 vCPUs (AMD EPYC, Intel Xeon).", "rev-vdW-DF2 single point on a slab in our DFT code, with a search for lower electronic states, 4 runs (84 to 91 atoms): 38 to 391 s each on 16 vCPUs (AMD EPYC, Intel Xeon).", "a search for a fragment's poses with the learned potential PET-MAD (79 atoms): 188 s on 16 vCPUs (AMD EPYC).", "a search for a fragment's poses among spectators with the learned potential PET-MAD (91 atoms): 495 s on 16 vCPUs (AMD EPYC).", "a search for spectators' places around a held fragment with the learned potential PET-MAD (91 atoms): 185 s on 16 vCPUs (AMD EPYC).", "r²SCAN+rVV10 single point on a slab in our DFT code, with a search for lower electronic states, 2 runs (84 to 91 atoms): 178 to 317 s each on 16 vCPUs (AMD EPYC, Intel Xeon).", "optB88-vdW single point on a slab in our DFT code, with a search for lower electronic states, 2 runs (84 to 91 atoms): 66 to 119 s each on 16 vCPUs (AMD EPYC, Intel Xeon).", "RPBE single point on a slab in our DFT code, with a search for lower electronic states, 2 runs (84 to 91 atoms): 34 to 46 s each on 16 vCPUs (AMD EPYC).", "rev-vdW-DF2 force constants of an adsorbate by finite differences in our DFT code, 2 runs (91 atoms): 287 to 539 s each on 16 vCPUs (AMD EPYC, Intel Xeon)."]}